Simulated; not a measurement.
{"formula": "BeGeAsP", "space_group": "I2_12_12_1", "property": "Seebeck coefficient against doping and temperature", "of": {"carriers": "holes"}, "method": {"name": "Boltzmann equation at a constant relaxation time, on r²SCAN's bands with spin–orbit coupling", "program": "The DFT code and BoltzTraP2 26.3.1", "known_error": "In our tests on 18 doped crystals with gaps under 1 eV in r²SCAN, it missed 76 measured coefficients by 24 μV/K in the median, and nine in ten by under 100."}, "notes": ["BoltzTraP2 interpolated the bands from 462 k-points that symmetry leaves distinct, and misses further points near the edges by about 1 meV.", "Each mass is that of one parabolic band with as many holes and the same conductivity or Seebeck coefficient. Those are of the holes alone, and count the undoped crystal's own among them.", "The values without an axis are for grains of all orientations side by side.", "While one sign of carrier conducts, the coefficient depends on how the relaxation time changes with energy, and not on its length. The second set of values has scattering in proportion to the density of states, which in doped crystals missed measurements by more, nearly always falling short, and sometimes had the wrong sign.", "Doping only moves the Fermi level in the static crystal's bands, which is crude at 10²¹ per cm³. Phonon drag and polarons are left out, and whether the crystal can be so doped or so heated isn't calculated."], "caution": "Some of these results are doubtful; see the notes after them.", "values": {"net_doping_per_cm3": [1e+18, 1e+19, 1e+20, 1e+21], "seebeck_coefficient_microvolt_per_K": {"300 K": [424, 246, 111, 37], "600 K": [563, 368, 194, 72], "900 K": [581, 439, 252, 103]}, "seebeck_coefficient_with_scattering_by_density_of_states_microvolt_per_K": {"300 K": [296, 134, 53, 20], "600 K": [443, 255, 112, 38], "900 K": [474, 334, 164, 57]}, "seebeck_coefficient_by_axis_microvolt_per_K": {"a": {"300 K": [427, 247, 110, 37], "600 K": [562, 368, 193, 72], "900 K": [572, 438, 252, 103]}, "b": {"300 K": [419, 243, 111, 37], "600 K": [561, 367, 193, 71], "900 K": [574, 437, 251, 103]}, "c": {"300 K": [428, 248, 111, 38], "600 K": [565, 370, 196, 73], "900 K": [600, 442, 255, 104]}}, "conductivity_over_relaxation_time_1e18_per_ohm_m_s": {"300 K": [0.073, 0.71, 6.8, 64], "600 K": [0.068, 0.68, 6.6, 63], "900 K": [0.071, 0.66, 6.5, 61]}, "conductivity_over_relaxation_time_by_axis_1e18_per_ohm_m_s": {"a": {"300 K": [0.075, 0.74, 7.0, 65], "600 K": [0.07, 0.7, 6.8, 64], "900 K": [0.074, 0.68, 6.7, 63]}, "b": {"300 K": [0.079, 0.76, 7.1, 65], "600 K": [0.072, 0.71, 6.9, 64], "900 K": [0.075, 0.69, 6.8, 63]}, "c": {"300 K": [0.066, 0.64, 6.2, 60], "600 K": [0.063, 0.62, 6.1, 60], "900 K": [0.065, 0.61, 6.1, 58]}}, "undoped_seebeck_coefficient_microvolt_per_K": {"600 K": 66, "900 K": 68}, "undoped_seebeck_coefficient_with_scattering_by_density_of_states_microvolt_per_K": {"600 K": 46, "900 K": 11}, "undoped_seebeck_coefficient_by_axis_microvolt_per_K": {"a": {"600 K": -23, "900 K": 6}, "b": {"600 K": 6, "900 K": 30}, "c": {"600 K": 290, "900 K": 209}}, "undoped_conductivity_over_relaxation_time_1e18_per_ohm_m_s": {"600 K": 0.00063, "900 K": 0.026}, "undoped_conductivity_over_relaxation_time_by_axis_1e18_per_ohm_m_s": {"a": {"600 K": 0.00071, "900 K": 0.029}, "b": {"600 K": 0.0007, "900 K": 0.028}, "c": {"600 K": 0.00047, "900 K": 0.02}}, "undoped_carriers_of_each_sign_per_cm3": {"600 K": 4900000000000000.0, "900 K": 2.1e+17}, "fermi_level_below_the_valence_band_top_eV": {"300 K": [-0.05, 0.02, 0.13, 0.38], "600 K": [-0.17, -0.05, 0.09, 0.37], "900 K": [-0.33, -0.15, 0.05, 0.36]}, "conductivity_mass_in_electron_masses": {"300 K": [0.38, 0.4, 0.41, 0.44], "600 K": [0.41, 0.41, 0.42, 0.45], "900 K": [0.43, 0.43, 0.43, 0.46]}, "seebeck_mass_in_electron_masses": {"300 K": [0.58, 0.66, 0.88, 1.2], "600 K": [0.86, 0.87, 0.98, 1.2], "900 K": [1.0, 1.0, 1.1, 1.2]}, "highest_power_factor_over_relaxation_time_1e10_W_per_m_K2_s": {"300 K": 10, "600 K": 34, "900 K": 66}, "doping_at_that_power_factor_per_cm3": {"300 K": 5e+20, "600 K": 6e+20, "900 K": 8e+20}, "seebeck_coefficient_at_that_power_factor_microvolt_per_K": {"300 K": 56, "600 K": 96, "900 K": 116}, "with_a_coefficient_of_at_least_100_microvolt_per_K": {"highest_power_factor_over_relaxation_time_1e10_W_per_m_K2_s": {"300 K": 8.6, "600 K": 34}, "doping_at_that_power_factor_per_cm3": {"300 K": 1e+20, "600 K": 5e+20}, "seebeck_coefficient_at_that_power_factor_microvolt_per_K": {"300 K": 100, "600 K": 102}}, "gap_of_these_bands_eV": 0.91}, "structure": {"cell": {"a": 5.284, "b": 5.297, "c": 10.628}, "sites": [["Be", "4c", 0, 0.25, 0.1184], ["Ge", "4c", 0, 0.25, 0.6221], ["As", "4a", 0.2182, 0, 0.25], ["P", "4b", 0.25, 0.4777, 0]], "relaxed_in": "r²SCAN", "starting_structure": "a calculated one from the Open Quantum Materials Database"}, "ground_state": {"method": "r²SCAN", "program": "dft", "energy_above_hull_meV_per_atom": 8, "magnetic_order": "none"}, "notes_on_the_results": {"notes": ["The undoped crystal's own electrons and holes change the coefficient by 10 μV/K or more up to 10¹⁸ per cm³ at 900 K, and the second set's often at heavier doping and lower temperature too. Those values hang on the gap, and on giving electrons and holes the same relaxation time. r²SCAN usually makes a gap too narrow. HSE06 gives these bands a gap of 1.32 eV.", "The bands have a gap of 0.91 eV, against a gap of 0.97 eV without spin–orbit coupling.", "Within 0.3 eV of their top, the valence bands have maxima at Γ (one valley), at Γ (one valley, 0.06 eV lower) and at Γ (one valley, 0.24 eV lower).", "The undoped values hang on the gap, and the coefficient above all on the assumption that electrons and holes have the same relaxation time. At 600 K they hold only for a perfect crystal, since a real one's defects can outnumber so few carriers. At 300 K the gap is too wide for the sums to give them.", "The highest power factor is sought among the dopings of 10¹⁷ to 10²¹ per cm³ that give the coefficient the carriers' own sign, and leave the Fermi level within 0.5 eV of the gap. At 300 and 600 K its coefficient is under 100 μV/K in size, so the carriers' own conduction of heat would leave a poor thermoelectric.", "The remaining notes are on the crystal's structure and ground state.", "At its size, the gap in r²SCAN is typically 20 to 40% too narrow, by our tests, and can be under half the real one."]}, "run_times": {"this_property": ["r²SCAN+SOC single point with band energies, 4 runs (8 atoms, 128 k-points): from 14 s (bands at 32 k-points) to 49 s (bands at 173 k-points) on 16 vCPUs, summing to 2.1 min.", "BoltzTraP2, band interpolation and Boltzmann transport (8 atoms, 14 bands, 462 irreducible k-points): 19 s on 4 vCPUs (Intel Xeon).", "BoltzTraP2, band interpolation and search for valleys (8 atoms, 14 bands, 462 irreducible k-points): 23 s on 4 vCPUs (Intel Xeon).", "Together these used 36 vCPU-minutes."]}}